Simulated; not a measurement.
{"formula": "MnPd3Pt2", "space_group": "Cmmm", "property": "magnetic moments under pressure", "method": {"name": "r²SCAN, from cells of slightly less and more volume with the shape and atoms relaxed, at 0 K", "program": "dft", "known_error": "In our tests of r²SCAN on three strongly magnetic metals, the net moment's fall with pressure was within 12% of the measured one in two of them, but three times too small in YFe₂, and in 29 crystals whose d ln m/d ln V was 1 or more, another meta-GGA found no magnetic order in half, and typically differed by a factor of two in the rest."}, "notes": ["The values leave out spin–orbit coupling.", "The remaining notes are on the crystal's structure and ground state.", "r²SCAN can give a metal moments that are too large, or that the real one lacks, and can choose the wrong order."], "structure": {"cell": {"a": 3.877, "b": 11.767, "c": 3.924}, "sites": [["Mn", "2a", 0, 0, 0], ["Pd", "2c", 0.5, 0, 0.5], ["Pd", "4i", 0, 0.3365, 0], ["Pt", "4j", 0, 0.1659, 0.5]], "relaxed_in": "r²SCAN", "starting_structure": "a guess, made by putting other elements into another crystal's structure, and relaxing or resizing it with learned potentials"}, "values": {"log_moment_slope_with_log_volume": 0.29, "hydrostatic_bulk_modulus_GPa": 196}, "ground_state": {"method": "r²SCAN", "program": "dft", "energy_above_hull_meV_per_atom": 8, "magnetic_order": "antiferromagnetic"}, "notes_on_the_results": {"notes": ["With 2% less and more volume (steps of 0.02 in ln V), and the shape and atoms relaxed, in the same magnetic order, the pressure changes by +4.13 and −3.71 GPa, which is a bulk modulus of 196 GPa. Each 1% of volume changes a by 0.27%, b by 0.37% and c by 0.36%.", "The integral of the spin density's size, which is 0.88 μB per atom, changes by −0.61% when squeezed and by +0.56% when stretched, so d ln m/d ln V is 0.29."]}, "run_times": {"this_property": ["r²SCAN relaxation in a fixed cell, 6 runs (12 atoms, 486 k-points, spin-polarised): from 14 s (3 steps) to 39 s (4 steps) on 16 vCPUs, summing to 2.9 min."]}}